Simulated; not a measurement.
{"formula": "Rh5SnGe", "space_group": "P4/mmm", "property": "Bader charges", "method": {"name": "r²SCAN, with Bader's analysis of the density", "program": "our DFT code", "known_error": "In our tests on over 100 crystals, our DFT code's and VASP's mean charges of an element differed by 0.01 e in the median, and by about 0.3 e at most, in perchlorates, where our DFT code's match a calculation with all the electrons."}, "notes": ["Sites are numbered by element in the order of the structure's list, and are given only where an element's atoms differ by 0.05 e or more.", "A Bader charge is not an oxidation state: in a salt it's usually smaller, and in an alloy it also counts how the atoms share the space.", "Our own script averages the atoms' charges, and gives any maximum of the density on a bond between two like atoms of a non-metal or metalloid to those atoms.", "Electrons between the atoms, as in an electride, count as an atom's unless the density has a maximum there.", "The values leave out spin–orbit coupling."], "values": {"mean_charges_e": {"Rh": -0.27, "Sn": 0.91, "Ge": 0.43}, "charges_of_unlike_sites_e": {"Rh1": -0.22, "Rh2": -0.28}, "mean_basin_volumes_Å3": {"Rh": 16.2, "Sn": 14.2, "Ge": 12.0}}, "structure": {"cell": {"a": 4.083, "c": 6.428}, "sites": [["Rh", "1a", 0, 0, 0], ["Rh", "4i", 0, 0.5, 0.2816], ["Sn", "1c", 0.5, 0.5, 0], ["Ge", "1b", 0, 0, 0.5]], "relaxed_in": "r²SCAN", "starting_structure": "a calculated one from the Open Quantum Materials Database"}, "ground_state": {"method": "r²SCAN", "program": "our DFT code", "energy_above_hull_meV_per_atom": 94, "magnetic_order": "none"}, "run_times": {"this_property": ["Our DFT code, r²SCAN single point with Bader charges (7 atoms, 810 k-points): 36 s on 4 vCPUs (Intel Xeon)."]}}